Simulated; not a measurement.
{"formula": "Sr3Ga2Si", "space_group": "Pnma", "property": "electric field gradients and quadrupole couplings", "method": {"name": "r²SCAN", "program": "dft", "known_error": "In our tests on 74 crystals, none a known magnet or with a U, 83 quadrupole couplings lay typically 10% from the measured ones, but small ones can be far off, and in four salts with nearly degenerate d orbitals Fe's Mössbauer splittings were mostly 1.6 to 3 times too large."}, "notes": ["The gradients are for atoms at rest. Vzz is the tensor's principal value of largest size. A coupling is the size of eQVzz/h, for the isotope's tabulated quadrupole moment Q (Stone, IAEA, INDC(NDS)-0833, 2021). A site's number counts its element's sites in the structure's order.", "The gradients are those of the magnetic state, whose order, uneven filling of the orbitals or slight distortion can give a site a gradient or an asymmetry that the structure's symmetry forbids. Where it makes a site's atoms differ, the largest is given. An NQR line leaves out the hyperfine field of that order, which would split it."], "caution": "Some of these results are doubtful; see the notes after them.", "structure": {"cell": {"a": 12.88, "b": 4.212, "c": 13.474}, "sites": [["Sr", "4c", 0.0702, 0.25, 0.1231], ["Sr", "4c", 0.1979, 0.25, 0.7954], ["Sr", "4c", 0.3855, 0.25, 0.053], ["Ga", "4c", 0.2992, 0.25, 0.4816], ["Ga", "4c", 0.4614, 0.25, 0.8152], ["Si", "4c", 0.1339, 0.25, 0.3677]], "relaxed_in": "r²SCAN", "starting_structure": "a calculated one from the Alexandria database"}, "values": {"sites": {"Sr1": {"Vzz_1e21_V_per_m2": -2.55, "asymmetry": 0.59, "isotope": "87Sr", "quadrupole_coupling_size_MHz": 18.8, "highest_NQR_line_MHz": 3.05}, "Sr2": {"Vzz_1e21_V_per_m2": -4.66, "asymmetry": 0.0, "isotope": "87Sr", "quadrupole_coupling_size_MHz": 34.4, "highest_NQR_line_MHz": 5.73}, "Sr3": {"Vzz_1e21_V_per_m2": 5.61, "asymmetry": 0.1, "isotope": "87Sr", "quadrupole_coupling_size_MHz": 41.4, "highest_NQR_line_MHz": 6.89}, "Ga1": {"Vzz_1e21_V_per_m2": 5.16, "asymmetry": 0.94, "Vzz_axis": "along b", "isotope": "69Ga", "quadrupole_coupling_size_MHz": 21.4, "highest_NQR_line_MHz": 12.2}, "Ga2": {"Vzz_1e21_V_per_m2": 2.91, "asymmetry": 0.6, "Vzz_axis": "along b", "isotope": "69Ga", "quadrupole_coupling_size_MHz": 12.0, "highest_NQR_line_MHz": 6.36}, "Si": {"Vzz_1e21_V_per_m2": 1.49, "asymmetry": 0.5}}}, "ground_state": {"method": "r²SCAN", "program": "dft", "energy_above_hull_meV_per_atom": 83, "magnetic_order": "ferromagnetic", "kind_of_order_is_decided_in_this_method": false}, "notes_on_the_results": {"notes": ["By Löwdin's projections, Ga1's p orbital along the axis of Vzz holds 0.71 electrons, and the two across it 0.84 each on average; Ga2's p orbital along the axis of Vzz holds 0.67 electrons, and the two across it 0.88 each on average. These counts move charge from anions to cations, so they compare only between sites with like neighbours, and to about 0.03 electron. In our tests such counts followed large changes of a gradient, but not always those of about 10%.", "At Sr1, Sr2, Sr3 and Si, a coarser mesh of k-points may change the gradient by up to a quarter, or by 0.04 × 10²¹ V/m² where it is small.", "Where the asymmetry is near 1, Vzz's sign and axis say little.", "The remaining notes are on the crystal's structure and ground state.", "The magnetic order is undecided, since no order with opposed spins was tried. DFT often gives a metal weak moments that the real one lacks, so this one's may not be real."]}, "run_times": {"this_property": ["r²SCAN single point with electric field gradients, 2 runs (24 atoms, spin-polarised): 2.1 min (126 k-points) and 6.3 min (288 k-points) on 16 vCPUs (Intel Xeon).", "r²SCAN single point (24 atoms, 126 k-points, spin-polarised): 2.9 min on 16 vCPUs (Intel Xeon).", "Together these used 3.0 vCPU-hours."]}}